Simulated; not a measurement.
{"formula": "NbPd4Pt4", "space_group": "I4/mmm", "property": "electric field gradients and quadrupole couplings", "method": {"name": "r²SCAN", "program": "our DFT code", "known_error": "These runs use's own PAW data, which differ from the ground state's."}, "notes": ["The gradients are for atoms at rest. Vzz is the tensor's principal value of largest size. A coupling is the size of eQVzz/h, for the isotope's tabulated quadrupole moment Q (Stone, IAEA, INDC(NDS)-0833, 2021).", "Spin–orbit coupling is left out, which can move the gradients at and beside Pt. In our tests it moved some heavy elements' by next to nothing, and Bi's in Bi₂Se₃ by over half.", "We haven't compared a gradient at Pt with measurement, so the known error doesn't cover it."], "caution": "Some of these results are doubtful; see the notes after them.", "structure": {"cell": {"a": 8.329, "c": 3.961}, "sites": [["Nb", "2a", 0, 0, 0], ["Pd", "8i", 0.3304, 0, 0], ["Pt", "8h", 0.3365, 0.3365, 0]], "relaxed_in": "r²SCAN", "starting_structure": "a calculated one from the Alexandria database"}, "values": {"sites": {"Nb": {"Vzz_1e21_V_per_m2": -3.19, "asymmetry": 0.0, "isotope": "93Nb", "quadrupole_coupling_size_MHz": 24.7, "highest_NQR_line_MHz": 4.11}, "Pd": {"Vzz_1e21_V_per_m2": 4.19, "asymmetry": 0.39, "isotope": "105Pd", "quadrupole_coupling_size_MHz": 66.9, "highest_NQR_line_MHz": 19.5}, "Pt": {"Vzz_1e21_V_per_m2": -8.89, "asymmetry": 0.11, "Vzz_axis": "at right angles to c"}}}, "ground_state": {"method": "r²SCAN", "program": "our DFT code", "energy_above_hull_meV_per_atom": 0, "magnetic_order": "none"}, "notes_on_the_results": {"notes": ["Among the atoms of Pt, Vzz lies along 2 different directions.", "By Löwdin's projections in our DFT code, Pt's d orbitals hold 8.97 electrons, and dxy + dx²−y² − (dxz + dyz)/2 − dz² is −0.03, with z along the axis of Vzz. These counts move charge from anions to cations, so they compare only between sites with like neighbours, and to about 0.03 electron. A positive imbalance makes Vzz more positive, but uneven p orbitals, which aren't counted, often outweigh it.", "The gradient at Pd and Pt is what is left of large parts that cancel. In our repeats of gradients over 0.3 × 10²¹ V/m² that passed our other checks, our DFT code's and VASP's sizes differed by over a quarter at 3 of 36 sites of Pd.", "At Nb and Pd, a coarser mesh of k-points may change the gradient by up to a quarter, or by 0.04 × 10²¹ V/m² where it is small."]}, "run_times": {"this_property": ["Our DFT code, r²SCAN single point with electric field gradients (9 atoms, 3,000 k-points): 1.9 min on 4 vCPUs (Intel Xeon).", "Our DFT code, r²SCAN single point with electric field gradients on a coarser k-mesh as a check (9 atoms, 1,440 k-points): 3.1 min on 4 vCPUs (Intel Xeon).", "Our DFT code, r²SCAN single point (9 atoms, 648 k-points): 28 s on 4 vCPUs (AMD EPYC).", "Together these used 22 vCPU-minutes."]}}